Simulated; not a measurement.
{"formula": "PdCu2Au", "space_group": "P4/mmm", "property": "relaxed structure and formation energy", "method": {"name": "r²SCAN", "program": "dft", "known_error": "On alloys and other crystals with few anions or none in our tests, it missed measured formation enthalpies by 0.05 eV per atom and volumes by 1.5% on average. Its competing phases and elements may have used any of our builds. Put on one zero, their energies agreed within 0.13 meV per atom in nine of ten, but about one magnetic run in fifty ended in another state."}, "notes": ["A learned potential took the relaxation's first steps, and DFT finished it. No distortion of lower symmetry was looked for, except any that an order of spins or orbitals brings, so the crystal may be unstable against one.", "The values with spin–orbit coupling rest on a further run, with no atom moved. All the others leave it out.", "The hull is built from a list of measured and predicted phases of these elements, in the same method. Most of those were relaxed by a learned potential and then loosely by DFT, which in a few left the potential's cell as it was.", "In our tests the cohesive energies of 22 transition metals missed by 0.4 eV per atom on average, and a compound carries its elements' errors in proportion.", "The states at the Fermi level are averaged over about 0.1 eV.", "The formation energy is relative to fcc Pd (ferromagnetic in r²SCAN, unlike the real metal; the moments lower that metal by about 10 meV per Pd atom), fcc Cu and fcc Au."], "structure": {"cell": {"a": 3.975, "c": 3.505}, "sites": [["Pd", "1a", 0, 0, 0], ["Cu", "2e", 0, 0.5, 0.5], ["Au", "1c", 0.5, 0.5, 0]], "relaxed_in": "r²SCAN", "before_relaxation": {"source": "a calculated one from the Open Quantum Materials Database", "space_group": "P4/mmm", "cell": {"a": 4.045, "c": 3.517}, "sites": [["Pd", "1a", 0, 0, 0], ["Cu", "2e", 0, 0.5, 0.5], ["Au", "1c", 0.5, 0.5, 0]]}}, "values": {"formation_energy_eV_per_atom": -0.135, "energy_above_hull_meV_per_atom": 0, "cohesive_energy_eV_per_atom": 3.96, "band_gap_eV": 0.0, "states_at_fermi_level_per_eV_per_atom": 0.26, "unenhanced_sommerfeld_coefficient_mJ_per_K2_per_mol_of_atoms": 0.6, "density_g_per_cm3": 12.91, "volume_Å3_per_atom": 13.85, "magnetic_order": "none", "formation_energy_with_spin_orbit_eV_per_atom": -0.144, "band_gap_with_spin_orbit_eV": 0.0, "states_at_fermi_level_with_spin_orbit_per_eV_per_atom": 0.26, "dimensions_of_bonding": 3, "is_polar": false, "nearest_neighbours_Å": {"Cu–Au": 2.65, "Pd–Cu": 2.65}, "neighbours": {"Pd": "8 Cu at 2.65 Å and 4 Au at 2.81 Å [cuboctahedron]", "Cu": "4 Pd at 2.65 Å, 4 Au at 2.65 Å and 4 Cu at 2.81 Å [cuboctahedron]", "Au": "8 Cu at 2.65 Å and 4 Pd at 2.81 Å [cuboctahedron]"}, "shortest_distances_of_other_pairs_Å": {"Pd–Pd": 3.5, "Au–Au": 3.5}, "lowest_mixture_of_other_formulas": [{"formula": "Pd2Cu3Au", "space_group": "Cmmm", "share_of_atoms": 0.5, "formation_energy_eV_per_atom": -0.133, "structure_is_from": "Alexandria"}, {"formula": "PdCu3Au2", "space_group": "P4/nmm", "share_of_atoms": 0.5, "formation_energy_eV_per_atom": -0.115, "structure_is_from": "our own calculations"}], "energy_above_that_mixture_meV_per_atom": -12}, "notes_on_the_results": {"notes": ["Another structure of this formula, one from OQMD in space group I4/mmm, lies 5 meV per atom below the crystal, which counts as a tie, and has nearly the same volume.", "No lower state came from starting with parallel spins."]}, "run_times": {"relaxation_and_ground_state": ["The learned potential PET-MAD, first guess at the structure, which DFT may not use (4 atoms): 10 s on 4 vCPUs (AMD EPYC).", "r²SCAN single point, 4 runs (4 atoms): from 6 s to 7 s (both of those: 588 k-points, spin-polarised, light settings) on 4 vCPUs (AMD EPYC), summing to 26 s.", "r²SCAN relaxation (4 atoms, 686 k-points, 5 steps): 12 s on 4 vCPUs (AMD EPYC).", "r²SCAN relaxation (4 atoms, 3,744 k-points, 6 steps): 12 s on 16 vCPUs (AMD EPYC).", "r²SCAN single point with band energies (4 atoms, 768 k-points, bands at 354 k-points): 8 s on 4 vCPUs (AMD EPYC).", "r²SCAN single point with density of states (4 atoms, 2,662 k-points): 18 s on 4 vCPUs (AMD EPYC).", "r²SCAN+SOC single point with density of states (4 atoms, 2,662 k-points): 19 s on 16 vCPUs (AMD EPYC).", "Together these used 13 vCPU-minutes."]}}